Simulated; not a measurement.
{"formula": "MgZn3S4", "space_group": "P-43m", "property": "piezoelectric response", "method": {"name": "r²SCAN, from the Berry phases and stresses of strained cells, the Born charges and the vibrations at Γ, at 0 K", "program": "dft", "known_error": "In our tests of r²SCAN on three crystals like wurtzite, d₃₃ was 2 to 20% from the measured one, and a soft crystal's coefficients, or those whose electrons' and atoms' parts largely cancel, can be much further off."}, "notes": ["The coefficients are the independent ones of one domain, in Voigt's notation, with x along a and y in the plane of a and b. e is for a held strain, and d for a free crystal.", "The remaining notes are on the crystal's structure and ground state.", "The gap in r²SCAN is typically 20 to 30% too narrow, by our tests."], "caution": "Some of these results are doubtful; see the notes after them.", "values": {"largest_longitudinal_e_C_per_m2": 0.21, "largest_longitudinal_d_pC_per_N": 2.4, "largest_shear_d_pC_per_N": 4.2, "size_of_hydrostatic_d_pC_per_N": 0.0, "largest_longitudinal_g_mV_m_per_N": 34.0, "largest_thickness_coupling_k2_percent": 0.5, "largest_shear_thickness_coupling_k2_percent": 1.1, "largest_clamped_film_e31f_C_per_m2": 0.18, "largest_harvesting_figure_GPa": 0.5, "e_C_per_m2": {"e14": 0.18}, "d_pC_per_N": {"d14": 4.2}, "elastic_constants_GPa": {"C11": 97.7, "C12": 61.1, "C44": 42.9}}, "structure": {"cell": {"a": 5.458}, "sites": [["Mg", "1a", 0, 0, 0], ["Zn", "3c", 0, 0.5, 0.5], ["S", "4e", 0.2562, 0.2562, 0.2562]], "relaxed_in": "r²SCAN", "starting_structure": "a calculated one from the Materials Project"}, "ground_state": {"method": "r²SCAN", "program": "dft", "energy_above_hull_meV_per_atom": 19, "magnetic_order": "none"}, "notes_on_the_results": {"notes": ["The longitudinal e is largest in size along [111], at +0.21 C/m². Of that, −0.68 comes from the electrons with the atoms held, and +0.89 from the atoms' shifts, to which the vibration at 278 cm⁻¹ (71% S and 25% Zn, by kinetic energy) gives +0.64.", "A plate's most nearly longitudinal thickness vibration has a coupling k² of up to 0.5%, with the plate's normal along [111]. Along it, the static permittivity with the cell held is 8.0, and the stiffness against stretching is 131 GPa. A shear thickness vibration's k² is up to 1.1%, with the normal along [110]. Its motion is along (x, y, z) = (0.00, 0.00, 1.00), with an e of 0.18 C/m² in size and a stiffness at zero field of 42.9 GPa. The static permittivity along that normal is 8.0.", "In a film that its substrate holds in the plane, the transverse coefficient e₃₁,f, which is the charge on its faces for a stretch in the plane, is up to 0.18 C/m² in size, with the film's normal along [001]. With that normal, e₃₁,f is −0.18 C/m² for a stretch along (x, y, z) = (0.71, −0.71, 0.00), against +0.18 for one across that. Of the −0.18, +0.59 comes from the electrons with the atoms held, and −0.77 from the atoms' shifts, to which the vibration at 278 cm⁻¹ (71% S and 25% Zn, by kinetic energy) gives −0.55. The harvesting figure e₃₁,f²/ε is up to 0.5 GPa, with the normal along [001], where the film's relative permittivity is 8.0.", "In size, the largest longitudinal d is 2.4 pC/N, along [111]. The largest voltage coefficient g of a plate with electrodes on its faces, which is d over the free crystal's permittivity, both along its normal, is 34.0 mV m/N, along [111]. The largest shear coefficient of any cut is 4.2 pC/N in size, with the field along [001], and the shear in the plane normal to the field. The crystal isn't polar, so an equal pressure on all sides gives no polarisation.", "The electrons' and the atoms' parts largely cancel, so e and the figures that follow from it are rough."]}, "run_times": {"this_property": ["r²SCAN DFPT Γ-point phonons, permittivity and Born charges with their ground state (8 atoms, 5×5×5 k-mesh, further k-points of its own for the field's response): 27 s on 16 vCPUs (Intel Xeon).", "r²SCAN single point with Berry-phase polarisation, 3 runs (8 atoms, 5×5×5 k-mesh): 14 to 24 s each on 4 vCPUs (AMD EPYC), summing to 62 s.", "Together these used 11 vCPU-minutes."]}}